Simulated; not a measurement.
{"formula": "LaYSc", "space_group": "P4/nmm", "property": "orbital make-up of the electronic states", "method": {"name": "r²SCAN, with Löwdin's projections of the states", "program": "our DFT code", "known_error": "In our tests on 61 crystals, our DFT code and VASP agreed within 0.05 eV on a centre and 1 point on a share nine times in ten, but another choice of orbitals often changes a share by 10 to 60% of itself, and typically moves a centre by 0.1 eV, or by 0.3 for an early metal's d and 0.7 for a metal's p."}, "notes": ["Our DFT code projects the states on free atoms' orbitals, made orthogonal by Löwdin's method, and our own script averages over energy, so counts and shares are approximate.", "A shell's centre is the mean energy of the middle 80% of its filled states, over all its element's atoms, and its marks are the means around their 10% and 90% points. Its count includes its share of the bonds, so a formally empty shell has one too.", "Energies are from the Fermi level, and states are counted down to −12 eV, or −17 for La 5d, Y 4d and Sc 3d. A shell may have gaps between its marks, so its centre is a mean and needn't be a level. Weight in a distant band can pull a mark far out, and the centre too.", "Densities of states are of both spins, and are converged to about 5%, except beside narrow peaks and in dips. Those at the Fermi level are averaged over about 0.1 eV, so beside a steep edge they take in its tail.", "The rest of the states lies in shells that aren't named, such as most elements' outer s, or in no orbital, as between the atoms. Most metals' empty p shells aren't projected on, so their neighbours' counts and shares take in part of that weight.", "The d shells of La, Y and Sc are wide enough to take in part of the neighbours' states, so their weight in the filled states and at the Fermi level can be too high.", "The f shell of La is empty in the free atom, so its count is mixed in from other states, and its weight in the filled states and at the Fermi level depends much on the projection."], "caution": "The crystal's structure or ground state is in some doubt; see the notes after the results.", "structure": {"origin_choice": 2, "cell": {"a": 3.781, "c": 13.575}, "sites": [["La", "2c", 0.25, 0.25, 0.0961], ["Y", "2c", 0.25, 0.25, 0.7121], ["Sc", "2c", 0.25, 0.25, 0.4424]], "relaxed_in": "r²SCAN", "starting_structure": "a calculated one from the Alexandria database"}, "values": {"filled_shells": {"La 5d": {"electrons_per_atom": 2.3, "centre_eV": -0.9, "lower_mark_eV": -1.8, "upper_mark_eV": -0.2}, "La 4f": {"electrons_per_atom": 0.1, "centre_eV": -0.57, "lower_mark_eV": -1.3, "upper_mark_eV": -0.1}, "Y 4d": {"electrons_per_atom": 2.0, "centre_eV": -0.89, "lower_mark_eV": -2.0, "upper_mark_eV": -0.2}, "Sc 3d": {"electrons_per_atom": 1.8, "centre_eV": -0.87, "lower_mark_eV": -1.9, "upper_mark_eV": -0.1}}, "states_at_the_fermi_level_per_eV_per_atom": 1.35, "mean_states_per_eV_per_atom_in_ranges_from_the_fermi_level": {"−1.5 to 0 eV": 1.35, "−0.3 to 0 eV": 1.32, "0 to 0.3 eV": 1.51, "0 to 1.5 eV": 1.69}, "shares_at_the_fermi_level_percent": {"Sc 3d": 33, "Y 4d": 26, "La 5d": 24, "La 4f": 3, "the rest": 14}, "states_at_the_fermi_level_per_eV_per_atom_of_its_element": {"La 5d": 0.97, "La 4f": 0.1, "Y 4d": 1.06, "Sc 3d": 1.35}}, "ground_state": {"method": "r²SCAN", "program": "our DFT code", "energy_above_hull_meV_per_atom": 53, "magnetic_order": "antiferromagnetic", "kind_of_order_is_decided_in_this_method": false}, "notes_on_the_results": {"notes": ["Within 1.5 eV of the Fermi level the density of states, per eV and atom and averaged over about 0.1 eV, is highest (2.29) at +0.70 eV. Within 1.5 eV of the Fermi level it is lowest (0.95) at the lower end of that range.", "The remaining notes are on the crystal's structure and ground state.", "The magnetic order is undecided, since the lowest states are too close to rank with confidence. DFT often gives a metal weak moments that the real one lacks, so this one's may not be real."]}, "run_times": {"this_property": ["Our DFT code, r²SCAN single point with density of states, 2 runs (12 atoms, 243 k-points, 867-point k-mesh for the density of states, spin-polarised): 46 to 49 s each on 16 vCPUs (AMD EPYC)."]}}